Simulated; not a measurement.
{"step": "PF* → F* + P*", "face": "CoSi(100)", "about": "Part of a network of reactions for the thermal atomic layer deposition of CoSi on itself. The slab was cut from the crystal at rev-vdW-DF2's lattice (a = 4.419 Å), and is 7.5 Å thick, with its lowest 50% of atoms held and Co and Si outermost. In rev-vdW-DF2 it had the lowest surface energy, by only 1 to 3%, of 29 endings of 6 low-index faces that aren't polar, each in its smallest cell, at chemical potentials midway between those of the film's equilibria with its two neighbouring solids. In rev-vdW-DF2's tests of this slab with Cl, CO and an adatom, a finer k-mesh than the energies' moved an energy of adsorption by up to 0.008 eV (0.5%), a wider cell (where the site was the same) by 0.005 eV (0.3%), and more held layers by 0.01 eV (0.7%), where the percentages are of those energies' mean size. The clean slab has no moment in rev-vdW-DF2, but r²SCAN+rVV10 has a magnetic state that is 20 meV an atom lower, which isn't used.", "method": "Plane-wave PAW DFT in our DFT code. rev-vdW-DF2 made the structures and vibrations, from starts that learned potentials proposed, and r²SCAN+rVV10, optB88-vdW and RPBE are single points on those structures. optB88-vdW is close kin to rev-vdW-DF2, so their agreement shows little, and RPBE has no dispersion, so it binds large fragments too weakly. A star marks what is adsorbed. Each fragment is alone in its cell on a clean face, where a film that grows is crowded and rough. Energies are electronic, with no zero-point energy unless they say so. The slab is Co48Si48, with its lowest 48 atoms held, in a cell of 1.17 nm² by 22.5 Å, with a dipole correction. Its k-mesh is 2×2 shifted for structures and 3×3 for energies, which are extrapolated from a Gaussian smearing of 0.2 eV. Each energy had a search for lower electronic states. rev-vdW-DF2's also tested for a magnet, and the other methods have spin only where it found one. Wavenumbers are with the slab held still, so by the reduced mass the stretch of a bond to one of its atoms is too low, by up to about half where that atom is much the lighter. Reactants and products are each at their lowest found, and apart, from runs that aren't among those timed here. Atoms count as bonded within 1.22 times the sum of their covalent radii plus 0.1 Å, and hollows of different stacking aren't told apart.", "search": "The learned potential PET-MAD began 18 scans and 40 guesses with the bonds half made, and refined the lowest, which it also tried at 24 other places. Another learned potential climbed from 32 copies of the lowest tops. DFT tried 3 of the lowest paths, and a lower one may exist. Moves between sites and conformers are taken to be faster than the step. One calculator jumped between all these structures, which is the likely cause of any warning on its trajectory's energy.", "known_errors": ["Against 15 barriers of small molecules on Ru, Rh, Ir and NiAl, derived from measurements (three are those of functionals that match molecular beams, one of them RPBE), the mean absolute error was 0.41 eV (46% of the mean size) in rev-vdW-DF2, 0.50 (55%) in r²SCAN+rVV10, 0.35 (39%) in optB88-vdW and 0.16 (18%) in RPBE. On average rev-vdW-DF2 put the 7 from the gas 0.56 eV (77%) too low, the 5 splittings on the surface 0.29 eV (31%) too low and the 3 recombinations 0.28 eV (22%) too high. In rev-vdW-DF2, 29 differences between them of over 0.2 eV (0.87 on average) were 58% off, and 86% had the right sign. So rev-vdW-DF2 missed our pass mark (0.2 eV and 25%, with differences under 50% off and 85% right in sign). RPBE met it. Trends between faces are barely tested. No measured case had a halogen, a precursor or a large ligand, or was on Mo or a silicide.", "A random 162 steps were searched again on PET-MAD alone, about three times as hard and from another seed. In rev-vdW-DF2 its top was over 0.1 eV lower (about 14% of a typical barrier) in 24, and that much higher in 11. Only 10 of the lower ones were converged saddles that lead to the products, and those were at most 0.5 eV lower.", "As a test of the program alone, VASP made r²SCAN+rVV10 single points on the same structures for 1099 steps of smaller fragments without spin. Its barriers differed from our DFT code's by a mean 0.004 eV (0.6% of their mean size), and by at most 0.03."], "outcome": "The top is a saddle that was converged on DFT's forces, with a negative curvature along its mode. DFT relaxations from its two sides gave the structures before and after it. Those could stop at 0.05 eV/Å, so either may be a shelf and no true minimum.", "top_above_the_reactants_eV": {"rev-vdW-DF2": 0.22, "r²SCAN+rVV10": 0.23, "optB88-vdW": 0.31, "RPBE": 0.31, "range": "0.09 eV, 34% of their mean size (0.09 eV without RPBE)"}, "reaction_energy_eV": {"rev-vdW-DF2": -1.05, "r²SCAN+rVV10": -1.24, "optB88-vdW": -1.0, "RPBE": -0.99, "range": "0.25 eV, 23% of their mean size (0.24 eV without RPBE)", "signs": "agree"}, "rates": {"about": "By transition-state theory, at kT/h over the highest in free energy of the top and the two sides, with no tunnelling, diffusion or count of equivalent paths. Where two fragments meet, a constant is per site, and is to be multiplied by both coverages. The adsorbate's atoms vibrate harmonically on a rigid slab, with imaginary modes and those under 50 cm⁻¹ raised to that, which understates the entropy of what is loosely bound.", "°C": [200, 300, 400], "forward": {"rev-vdW-DF2_zero_point_change_to_the_top_eV": -0.02, "rev-vdW-DF2_prefactor_over_the_top_at_300_°C_per_s": "2.8e+12", "log10_rate_constant_per_s": {"rev-vdW-DF2": [10.3, 10.7, 11.0], "r²SCAN+rVV10": [10.2, 10.6, 10.9], "optB88-vdW": [9.3, 9.9, 10.3], "RPBE": [9.3, 9.9, 10.3], "range": [1.0, 0.8, 0.7], "range_without_RPBE": [1.0, 0.8, 0.7]}}, "backward": {"rev-vdW-DF2_zero_point_change_to_the_top_eV": -0.02, "rev-vdW-DF2_prefactor_over_the_top_at_300_°C_per_s": "4.4e+12", "log10_rate_constant_per_s": {"rev-vdW-DF2": [-0.7, 1.6, 3.3], "r²SCAN+rVV10": [-2.9, -0.2, 1.8], "optB88-vdW": [-1.2, 1.2, 2.9], "RPBE": [-1.1, 1.4, 3.1], "range": [2.2, 1.8, 1.5], "range_without_RPBE": [2.2, 1.8, 1.5]}}}, "in_rev-vdW-DF2": {"apart": {"PF*": "P to 1 Co and 1 Si", "F*": "F to 1 Si", "P*": "P to 2 Co and 1 Si"}, "along_the_path": {"before": {"eV_against_the_top_on_the_structures_mesh": -0.12, "parting_F1–P2_Å": 1.66, "bonded": "P to 2 Co and 3 Si"}, "top": {"eV_against_the_top_on_the_structures_mesh": 0.0, "parting_F1–P2_Å": 1.81, "bonded": "F to 1 Si; P to 2 Co and 2 Si"}, "after": {"eV_against_the_top_on_the_structures_mesh": -1.24, "parting_F1–P2_Å": 3.71, "bonded": "F to 1 Si; P to 3 Co and 2 Si"}}, "at_the_top": {"bonds_to_the_slab_Å": {"F1–Si(s)": [2.24], "P2–Co(s)": [2.15, 2.34], "P2–Si(s)": [2.55, 2.78]}, "own_bonds_Å": {"F1–P2": 1.81}, "bader_charge_e": -0.42, "bader_charges_e": {"F1": -0.77, "P2": 0.34}, "work_function_eV": {"clean": 4.79, "with_it": 5.04}, "d_band_centre_of_the_bonded_atoms_when_clean_eV": -1.2, "largest_move_of_a_slab_atom_Å": 0.13, "wavenumbers_cm-1": "130i 101 155 197 328 453", "structure_Å": "F1 0.00 0.00 2.11; P2 1.64 0.21 1.39; Si(s) -0.34 -0.50 -0.05; Co(s) 1.25 1.07 -0.75; Si(s) 3.45 0.15 -0.72; Co(s) 1.91 -1.38 -0.03"}}, "run_times": ["a search for a fragment's poses with the learned potential PET-MAD (98 atoms): 186 s on 16 vCPUs (AMD EPYC).", "a search for a step's saddles with the learned potential PET-MAD (98 atoms): 788 s on 16 vCPUs (AMD EPYC).", "rev-vdW-DF2 search for a saddle and its ends in our DFT code, with the learned potential PET-MAD choosing the steps, 2 runs (98 atoms): 361 to 446 s each on 16 vCPUs (AMD EPYC).", "rev-vdW-DF2 relaxation of a slab in our DFT code (96 atoms): 26 s on 16 vCPUs (AMD EPYC).", "rev-vdW-DF2 single point on a slab in our DFT code, with a search for lower electronic states, 3 runs (96 to 98 atoms): 20 to 400 s each on 16 vCPUs (AMD EPYC).", "r²SCAN+rVV10 single point on a slab in our DFT code, with a search for lower electronic states, 2 runs (96 to 98 atoms): 140 to 177 s each on 16 vCPUs (AMD EPYC).", "optB88-vdW single point on a slab in our DFT code, with a search for lower electronic states, 2 runs (96 to 98 atoms): 38 to 46 s each on 16 vCPUs (AMD EPYC).", "RPBE single point on a slab in our DFT code, with a search for lower electronic states, 2 runs (96 to 98 atoms): 33 to 45 s each on 16 vCPUs (AMD EPYC).", "searches for saddles and their ends with a learned potential, and not DFT (98 atoms): 16 s on one shared H100.", "rev-vdW-DF2 force constants of an adsorbate by finite differences in our DFT code (98 atoms): 575 s on 16 vCPUs (Intel Xeon)."]}